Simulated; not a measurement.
{"material": "amorphous Zr₀.₈La₀.₂O₁.₉ on GaN", "family": "amorphous insulators on GaN and silicon carbide", "design": {"channel": "GaN", "host": "Zr", "guest": "La", "share": 0.2, "nitrogen": 0}, "what": "one periodic stack of amorphous Zr₀.₈La₀.₂O₁.₉ and GaN(0001), with two interfaces", "formula": "Ga120La8Zr32H18N120O85", "method": "Quenched from the melt with the learned potential PET-MAD, and partly relaxed in r²SCAN with the channel's inner planes held. The barriers use this stack's line-up, HSE06 edges for the channel, and dielectric-dependent PBE0 edges for the vibrating glass. The channel is two mirrored halves, whose backs are capped with hydrogen and face each other across a gap.", "check_against_measurements": {"summary": "Barriers for holes were compared with 18 photoemission values from three groups, mostly of simple oxides on GaN. A change of insulator within one group's values was 0.63 eV off, against 1.03 eV for predicting no change, but among the metal oxides alone it was hardly better than predicting no change. Barriers for electrons failed the same check (1.6 eV off, no better than no change), and oxynitrides, the interface's own dipole and the other properties are unchecked.", "properties": {"barrier for holes": {"bar": "missed, with an error in a change of 0.63 eV, where 0.5 was allowed and predicting no change gives 1.03", "least_change_taken_as_resolved": "0.65 eV"}}, "failed": {"barrier for electrons": "an error in a change of 1.63 eV, against a bar of 0.50 and 1.60 for predicting no change"}}, "known_limit": "Against 12 measured cases on GaN and SiC, ten of this method's conduction edges were within about 0.8 eV, as often high as low. MgO's was about 3 eV too low, and that of an oxide of Al and Ti 1.5 eV too high. So a change in the barrier for electrons between insulators was no better than predicting none.", "caveats": ["By our own rule, a cell is partly crystallised if its cations' strongest Bragg peak is over half a perfect crystal's. Glassy ones have 0.15 to 0.4 of it, and some lie between.", "The hybrid's gaps of these glasses can miss those of real films by about 2 eV either way. Silica's is 9.9 eV against a measured 8.9 (Afanas'ev and Stesmans, 2000), and MgO's barriers on GaN are 2.3 eV for holes and 0.1 for electrons, against a measured 1.2 and 2.8 (Supardan and colleagues, 2019)."], "against_photoemission": "This very pair wasn't compared. In the check's ZrO₂ on GaN, the insulator's conduction edge over the channel's valence edge is 0.32 eV below one group's measured value, and the barrier for holes is 0.75 eV above one group's measured value. This design may miss by another amount.", "quench_ps": 13.8, "partly_crystallised": false, "strongest_bragg_peak_of_the_cations": 0.236, "barriers_ev": {"electrons": 1.583, "holes": 0.968}, "r2scan_gap_at_one_k_point_ev": 2.336, "largest_force_left_ev_angstrom": 0.059, "structure_from_learned_potential": {"lattice_angstrom": [[9.567, 5.524, 0.0], [-9.567, 5.524, 0.0], [0.0, 0.0, 46.891]], "sites_fractional": [["Ga", 0.9989, 0.4951, 0.5988], ["Ga", 0.1706, 0.8292, 0.602], ["Ga", 0.9987, 0.0011, 0.5992], ["Ga", 0.1645, 0.3301, 0.5977], ["Ga", 0.33, 0.6622, 0.5999], ["Ga", 0.3333, 0.1679, 0.5987], ["Ga", 0.4971, 0.4986, 0.5989], ["Ga", 0.6682, 0.8287, 0.5978], ["Ga", 0.5011, 0.0007, 0.5905], ["Ga", 0.664, 0.3309, 0.5974], ["Ga", 0.8321, 0.6621, 0.5994], ["Ga", 0.8305, 0.1636, 0.5956], ["N", 0.1663, 0.6645, 0.5858], ["N", 0.3317, 0.9982, 0.585], ["N", 0.1662, 0.164, 0.5846], ["N", 0.3327, 0.5004, 0.5845], ["N", 0.499, 0.8304, 0.5858], ["N", 0.4984, 0.3334, 0.5848], ["N", 0.6662, 0.6618, 0.5847], ["N", 0.8322, 0.9951, 0.5836], ["N", 0.6648, 0.1676, 0.5825], ["N", 0.8324, 0.4971, 0.5847], ["N", 0.0026, 0.8316, 0.5875], ["N", 0.9983, 0.3302, 0.5841], ["Ga", 0.1666, 0.6667, 0.5437], ["Ga", 0.3306, 0.9996, 0.5426], ["Ga", 0.1662, 0.1663, 0.5431], ["Ga", 0.3335, 0.5001, 0.5431], ["Ga", 0.4998, 0.8307, 0.5425], ["Ga", 0.4997, 0.3337, 0.5431], ["Ga", 0.6668, 0.6653, 0.5431], ["Ga", 0.8338, 0.9989, 0.5425], ["Ga", 0.6679, 0.1686, 0.5412], ["Ga", 0.8336, 0.5002, 0.5432], ["Ga", 0.0004, 0.833, 0.5444], ["Ga", 0.0005, 0.3338, 0.5427], ["N", 0.0, 0.5, 0.5293], ["N", 0.1667, 0.8333, 0.5293], ["N", 0.0, 0.0, 0.5293], ["N", 0.1667, 0.3333, 0.5293], ["N", 0.3333, 0.6667, 0.5293], ["N", 0.3333, 0.1667, 0.5293], ["N", 0.5, 0.5, 0.5293], ["N", 0.6667, 0.8333, 0.5293], ["N", 0.5, 0.0, 0.5293], ["N", 0.6667, 0.3333, 0.5293], ["N", 0.8333, 0.6667, 0.5293], ["N", 0.8333, 0.1667, 0.5293], ["Ga", 0.0, 0.5, 0.4876], ["Ga", 0.1667, 0.8333, 0.4876], ["Ga", 0.0, 0.0, 0.4876], ["Ga", 0.1667, 0.3333, 0.4876], ["Ga", 0.3333, 0.6667, 0.4876], ["Ga", 0.3333, 0.1667, 0.4876], ["Ga", 0.5, 0.5, 0.4876], ["Ga", 0.6667, 0.8333, 0.4876], ["Ga", 0.5, 0.0, 0.4876], ["Ga", 0.6667, 0.3333, 0.4876], ["Ga", 0.8333, 0.6667, 0.4876], ["Ga", 0.8333, 0.1667, 0.4876], ["N", 0.1667, 0.6667, 0.4739], ["N", 0.3333, 1.0, 0.4739], ["N", 0.1667, 0.1667, 0.4739], ["N", 0.3333, 0.5, 0.4739], ["N", 0.5, 0.8333, 0.4739], ["N", 0.5, 0.3333, 0.4739], ["N", 0.6667, 0.6667, 0.4739], ["N", 0.8333, 1.0, 0.4739], ["N", 0.6667, 0.1667, 0.4739], ["N", 0.8333, 0.5, 0.4739], ["N", 0.0, 0.8333, 0.4739], ["N", 1.0, 0.3333, 0.4739], ["Ga", 0.1667, 0.6667, 0.4322], ["Ga", 0.3333, 1.0, 0.4322], ["Ga", 0.1667, 0.1667, 0.4322], ["Ga", 0.3333, 0.5, 0.4322], ["Ga", 0.5, 0.8333, 0.4322], ["Ga", 0.5, 0.3333, 0.4322], ["Ga", 0.6667, 0.6667, 0.4322], ["Ga", 0.8333, 1.0, 0.4322], ["Ga", 0.6667, 0.1667, 0.4322], ["Ga", 0.8333, 0.5, 0.4322], ["Ga", 0.0, 0.8333, 0.4322], ["Ga", 1.0, 0.3333, 0.4322], ["N", 0.0, 0.5, 0.4185], ["N", 0.1667, 0.8333, 0.4185], ["N", 0.0, 0.0, 0.4185], ["N", 0.1667, 0.3333, 0.4185], ["N", 0.3333, 0.6667, 0.4185], ["N", 0.3333, 0.1667, 0.4185], ["N", 0.5, 0.5, 0.4185], ["N", 0.6667, 0.8333, 0.4185], ["N", 0.5, 0.0, 0.4185], ["N", 0.6667, 0.3333, 0.4185], ["N", 0.8333, 0.6667, 0.4185], ["N", 0.8333, 0.1667, 0.4185], ["Ga", 0.0, 0.5, 0.3768], ["Ga", 0.1667, 0.8333, 0.3768], ["Ga", 0.0, 0.0, 0.3768], ["Ga", 0.1667, 0.3333, 0.3768], ["Ga", 0.3333, 0.6667, 0.3768], ["Ga", 0.3333, 0.1667, 0.3768], ["Ga", 0.5, 0.5, 0.3768], ["Ga", 0.6667, 0.8333, 0.3768], ["Ga", 0.5, 0.0, 0.3768], ["Ga", 0.6667, 0.3333, 0.3768], ["Ga", 0.8333, 0.6667, 0.3768], ["Ga", 0.8333, 0.1667, 0.3768], ["N", 0.1667, 0.6667, 0.3632], ["N", 0.3333, 1.0, 0.3632], ["N", 0.1667, 0.1667, 0.3632], ["N", 0.3333, 0.5, 0.3632], ["N", 0.5, 0.8333, 0.3632], ["N", 0.5, 0.3333, 0.3632], ["N", 0.6667, 0.6667, 0.3632], ["N", 0.8333, 1.0, 0.3632], ["N", 0.6667, 0.1667, 0.3632], ["N", 0.8333, 0.5, 0.3632], ["N", 0.0, 0.8333, 0.3632], ["N", 1.0, 0.3333, 0.3632], ["H", 0.3333, 1.0, 0.3414], ["H", 0.1667, 0.1667, 0.3414], ["H", 0.3333, 0.5, 0.3414], ["H", 0.5, 0.8333, 0.3414], ["H", 0.6667, 0.6667, 0.3414], ["H", 0.6667, 0.1667, 0.3414], ["H", 0.8333, 0.5, 0.3414], ["H", 0.0, 0.8333, 0.3414], ["H", 1.0, 0.3333, 0.3414], ["Ga", 0.9975, 0.4936, 0.001], ["Ga", 0.1756, 0.8426, 0.9997], ["Ga", 0.0012, 0.9979, 0.9992], ["Ga", 0.1675, 0.3337, 0.0005], ["Ga", 0.332, 0.6674, 0.9987], ["Ga", 0.3396, 0.17, 0.9998], ["Ga", 0.4982, 0.5014, 0.0001], ["Ga", 0.6697, 0.832, 0.9994], ["Ga", 0.5048, 0.0014, 0.9998], ["Ga", 0.67, 0.3366, 0.0013], ["Ga", 0.839, 0.667, 0.0004], ["Ga", 0.8342, 0.1625, 0.0017], ["N", 0.1656, 0.668, 0.0125], ["N", 0.3413, 0.0054, 0.0139], ["N", 0.1696, 0.1671, 0.0128], ["N", 0.3321, 0.5015, 0.0136], ["N", 0.5015, 0.8322, 0.0126], ["N", 0.5011, 0.3367, 0.0141], ["N", 0.6687, 0.6654, 0.0129], ["N", 0.835, 0.9961, 0.0141], ["N", 0.6691, 0.1679, 0.0137], ["N", 0.8363, 0.5014, 0.0146], ["N", 0.0056, 0.8352, 0.0136], ["N", 0.0009, 0.3295, 0.0145], ["Ga", 0.1667, 0.6672, 0.0547], ["Ga", 0.3345, 0.0009, 0.0554], ["Ga", 0.1671, 0.1665, 0.0549], ["Ga", 0.3332, 0.5004, 0.0552], ["Ga", 0.5002, 0.8329, 0.0548], ["Ga", 0.4997, 0.3337, 0.0554], ["Ga", 0.6669, 0.6665, 0.055], ["Ga", 0.8338, 0.999, 0.0555], ["Ga", 0.6667, 0.1667, 0.0555], ["Ga", 0.8338, 0.5005, 0.0558], ["Ga", 0.0011, 0.8339, 0.0552], ["Ga", 0.0004, 0.3329, 0.0558], ["N", 0.0, 0.5, 0.069], ["N", 0.1667, 0.8333, 0.069], ["N", 0.0, 0.0, 0.069], ["N", 0.1667, 0.3333, 0.069], ["N", 0.3333, 0.6667, 0.069], ["N", 0.3333, 0.1667, 0.069], ["N", 0.5, 0.5, 0.069], ["N", 0.6667, 0.8333, 0.069], ["N", 0.5, 0.0, 0.069], ["N", 0.6667, 0.3333, 0.069], ["N", 0.8333, 0.6667, 0.069], ["N", 0.8333, 0.1667, 0.069], ["Ga", 0.0, 0.5, 0.1108], ["Ga", 0.1667, 0.8333, 0.1108], ["Ga", 0.0, 0.0, 0.1108], ["Ga", 0.1667, 0.3333, 0.1108], ["Ga", 0.3333, 0.6667, 0.1108], ["Ga", 0.3333, 0.1667, 0.1108], ["Ga", 0.5, 0.5, 0.1108], ["Ga", 0.6667, 0.8333, 0.1108], ["Ga", 0.5, 0.0, 0.1108], ["Ga", 0.6667, 0.3333, 0.1108], ["Ga", 0.8333, 0.6667, 0.1108], ["Ga", 0.8333, 0.1667, 0.1108], ["N", 0.1667, 0.6667, 0.1244], ["N", 0.3333, 1.0, 0.1244], ["N", 0.1667, 0.1667, 0.1244], ["N", 0.3333, 0.5, 0.1244], ["N", 0.5, 0.8333, 0.1244], ["N", 0.5, 0.3333, 0.1244], ["N", 0.6667, 0.6667, 0.1244], ["N", 0.8333, 1.0, 0.1244], ["N", 0.6667, 0.1667, 0.1244], ["N", 0.8333, 0.5, 0.1244], ["N", 0.0, 0.8333, 0.1244], ["N", 1.0, 0.3333, 0.1244], ["Ga", 0.1667, 0.6667, 0.1662], ["Ga", 0.3333, 1.0, 0.1662], ["Ga", 0.1667, 0.1667, 0.1662], ["Ga", 0.3333, 0.5, 0.1662], ["Ga", 0.5, 0.8333, 0.1662], ["Ga", 0.5, 0.3333, 0.1662], ["Ga", 0.6667, 0.6667, 0.1662], ["Ga", 0.8333, 1.0, 0.1662], ["Ga", 0.6667, 0.1667, 0.1662], ["Ga", 0.8333, 0.5, 0.1662], ["Ga", 0.0, 0.8333, 0.1662], ["Ga", 1.0, 0.3333, 0.1662], ["N", 0.0, 0.5, 0.1798], ["N", 0.1667, 0.8333, 0.1798], ["N", 0.0, 0.0, 0.1798], ["N", 0.1667, 0.3333, 0.1798], ["N", 0.3333, 0.6667, 0.1798], ["N", 0.3333, 0.1667, 0.1798], ["N", 0.5, 0.5, 0.1798], ["N", 0.6667, 0.8333, 0.1798], ["N", 0.5, 0.0, 0.1798], ["N", 0.6667, 0.3333, 0.1798], ["N", 0.8333, 0.6667, 0.1798], ["N", 0.8333, 0.1667, 0.1798], ["Ga", 0.0, 0.5, 0.2215], ["Ga", 0.1667, 0.8333, 0.2215], ["Ga", 0.0, 0.0, 0.2215], ["Ga", 0.1667, 0.3333, 0.2215], ["Ga", 0.3333, 0.6667, 0.2215], ["Ga", 0.3333, 0.1667, 0.2215], ["Ga", 0.5, 0.5, 0.2215], ["Ga", 0.6667, 0.8333, 0.2215], ["Ga", 0.5, 0.0, 0.2215], ["Ga", 0.6667, 0.3333, 0.2215], ["Ga", 0.8333, 0.6667, 0.2215], ["Ga", 0.8333, 0.1667, 0.2215], ["N", 0.1667, 0.6667, 0.2352], ["N", 0.3333, 1.0, 0.2352], ["N", 0.1667, 0.1667, 0.2352], ["N", 0.3333, 0.5, 0.2352], ["N", 0.5, 0.8333, 0.2352], ["N", 0.5, 0.3333, 0.2352], ["N", 0.6667, 0.6667, 0.2352], ["N", 0.8333, 1.0, 0.2352], ["N", 0.6667, 0.1667, 0.2352], ["N", 0.8333, 0.5, 0.2352], ["N", 0.0, 0.8333, 0.2352], ["N", 1.0, 0.3333, 0.2352], ["H", 0.3333, 1.0, 0.257], ["H", 0.1667, 0.1667, 0.257], ["H", 0.3333, 0.5, 0.257], ["H", 0.5, 0.8333, 0.257], ["H", 0.6667, 0.6667, 0.257], ["H", 0.6667, 0.1667, 0.257], ["H", 0.8333, 0.5, 0.257], ["H", 0.0, 0.8333, 0.257], ["H", 1.0, 0.3333, 0.257], ["Zr", 0.7089, 0.8722, 0.8625], ["La", 0.467, 0.392, 0.7956], ["O", 0.8367, 0.8479, 0.6814], ["O", 0.9031, 0.5573, 0.6983], ["O", 0.2029, 0.1427, 0.8587], ["O", 0.4283, 0.4076, 0.8503], ["O", 0.7009, 0.5215, 0.8054], ["O", 0.3452, 0.6934, 0.7695], ["O", 0.3625, 0.8664, 0.8192], ["O", 0.7828, 0.124, 0.6324], ["Zr", 0.0804, 0.9469, 0.8767], ["Zr", 0.9664, 0.3027, 0.9348], ["O", 0.6676, 0.5577, 0.9125], ["O", 0.1546, 0.3978, 0.863], ["O", 0.0733, 0.5875, 0.791], ["O", 0.3078, 0.4185, 0.7598], ["O", 0.0007, 0.3137, 0.7981], ["O", 0.8301, 0.141, 0.9624], ["O", 0.6759, 0.81, 0.6369], ["Zr", 0.4981, 0.2345, 0.6684], ["O", 0.0662, 0.1447, 0.7377], ["La", 0.062, 0.6665, 0.9356], ["O", 0.0441, 0.8755, 0.7301], ["O", 0.9226, 0.9682, 0.8607], ["O", 0.9064, 0.5196, 0.8989], ["O", 0.5517, 0.2223, 0.795], ["Zr", 0.6742, 0.9963, 0.9346], ["O", 0.6279, 0.4604, 0.6798], ["O", 0.7093, 0.9211, 0.7323], ["Zr", 0.3697, 0.9998, 0.9308], ["Zr", 0.5354, 0.373, 0.9376], ["O", 0.8085, 0.6286, 0.6392], ["O", 0.9791, 0.4866, 0.6375], ["O", 0.5136, 0.381, 0.7407], ["O", 0.4133, 0.6148, 0.8987], ["O", 0.2169, 0.8745, 0.9606], ["La", 0.1585, 0.9919, 0.6669], ["O", 0.159, 0.3289, 0.9594], ["O", 0.7249, 0.8797, 0.9064], ["O", 0.5796, 0.9649, 0.7854], ["Zr", 0.3185, 0.5166, 0.9332], ["O", 0.3326, 0.5428, 0.8142], ["O", 0.4878, 0.6367, 0.686], ["O", 0.49, 0.7634, 0.8508], ["O", 0.6029, 0.9432, 0.6798], ["Zr", 0.14, 0.7543, 0.8171], ["O", 0.3405, 0.1685, 0.6377], ["O", 0.0465, 0.0888, 0.7992], ["Zr", 0.7787, 0.5584, 0.873], ["O", 0.2944, 0.1408, 0.7646], ["O", 0.7138, 0.8711, 0.8165], ["O", 0.6958, 0.0442, 0.8556], ["Zr", 0.3876, 0.8351, 0.6693], ["O", 0.992, 0.018, 0.6386], ["O", 0.6747, 0.2723, 0.6973], ["O", 0.2207, 0.0487, 0.9093], ["O", 0.1195, 0.4838, 0.914], ["Zr", 0.7784, 0.7499, 0.9314], ["Zr", 0.3945, 0.242, 0.876], ["La", 0.8265, 0.4072, 0.8012], ["O", 0.2202, 0.3763, 0.6995], ["O", 0.315, 0.6524, 0.9595], ["La", 0.4769, 0.6605, 0.7356], ["O", 0.7787, 0.1945, 0.9127], ["O", 0.3482, 0.3349, 0.9121], ["O", 0.2166, 0.8826, 0.7788], ["Zr", 0.6598, 0.6555, 0.6667], ["O", 0.8707, 0.3123, 0.8556], ["O", 0.6622, 0.3598, 0.9632], ["Zr", 0.4403, 0.0336, 0.7785], ["O", 0.4856, 0.5077, 0.6387], ["O", 0.417, 0.029, 0.6745], ["O", 0.6542, 0.3117, 0.6369], ["O", 0.6838, 0.8371, 0.9595], ["O", 0.6395, 0.3578, 0.8662], ["O", 0.878, 0.1533, 0.6899], ["Zr", 0.1611, 0.156, 0.9373], ["Zr", 0.7074, 0.4563, 0.7232], ["O", 0.2887, 0.7373, 0.7026], ["Zr", 0.0204, 0.2781, 0.719], ["La", 0.0845, 0.6685, 0.7367], ["Zr", 0.6664, 0.0871, 0.7139], ["O", 0.8402, 0.5064, 0.7549], ["O", 0.3336, 0.6646, 0.6404], ["Zr", 0.0316, 0.4919, 0.8706], ["O", 0.2092, 0.8457, 0.641], ["O", 0.2605, 0.8283, 0.9052], ["Zr", 0.3698, 0.8696, 0.8666], ["O", 0.5186, 0.0002, 0.9595], ["O", 0.9376, 0.583, 0.8436], ["Zr", 0.1797, 0.4782, 0.7818], ["O", 0.8284, 0.207, 0.7418], ["O", 0.4458, 0.0838, 0.8626], ["O", 0.0152, 0.0016, 0.9601], ["O", 0.7328, 0.6937, 0.8514], ["Zr", 0.4872, 0.7725, 0.8044], ["O", 0.5072, 0.2081, 0.9117], ["O", 0.9902, 0.8053, 0.806], ["O", 0.5041, 0.0463, 0.7383], ["Zr", 0.0889, 0.9727, 0.7736], ["Zr", 0.3022, 0.2654, 0.7323], ["Zr", 0.6629, 0.1821, 0.8774], ["Zr", 0.774, 0.7274, 0.8054], ["Zr", 0.8445, 0.8459, 0.7246], ["O", 0.3301, 0.1994, 0.6942], ["Zr", 0.3131, 0.4857, 0.6615], ["O", 0.1787, 0.3493, 0.6361], ["O", 0.9335, 0.7847, 0.9033], ["O", 0.174, 0.8694, 0.8544], ["Zr", 0.8073, 0.004, 0.6582], ["O", 0.8622, 0.6855, 0.9612], ["O", 0.577, 0.6596, 0.7831], ["La", 0.0174, 0.1907, 0.8414], ["O", 0.0304, 0.1836, 0.913], ["O", 0.0918, 0.4614, 0.7409], ["O", 0.4734, 0.4981, 0.96], ["O", 0.8628, 0.8646, 0.7689], ["La", 0.8239, 0.0569, 0.7781], ["O", 0.9767, 0.4564, 0.9624], ["O", 0.2137, 0.6566, 0.8541], ["O", 0.7024, 0.6481, 0.721], ["Zr", 0.8272, 0.4738, 0.6599], ["O", 0.3524, 0.1812, 0.9595], ["O", 0.5268, 0.9765, 0.9032], ["Zr", 0.353, 0.54, 0.8586]]}, "structure_after_r2scan": {"lattice_angstrom": [[9.567, 5.524, 0.0], [-9.567, 5.524, 0.0], [0.0, 0.0, 46.891]], "sites_fractional": [["Ga", 0.9967, 0.4959, 0.5993], ["Ga", 0.1682, 0.8304, 0.6016], ["Ga", 0.9974, 0.0026, 0.5994], ["Ga", 0.1633, 0.3314, 0.5983], ["Ga", 0.3282, 0.6635, 0.6001], ["Ga", 0.3319, 0.1689, 0.599], ["Ga", 0.4962, 0.5002, 0.5993], ["Ga", 0.6676, 0.8304, 0.5984], ["Ga", 0.5006, 0.0021, 0.5913], ["Ga", 0.6624, 0.3318, 0.5977], ["Ga", 0.83, 0.663, 0.5999], ["Ga", 0.8294, 0.1645, 0.5957], ["N", 0.1643, 0.6648, 0.5858], ["N", 0.3311, 0.9997, 0.585], ["N", 0.1653, 0.1659, 0.5847], ["N", 0.3316, 0.5016, 0.5847], ["N", 0.498, 0.8315, 0.5859], ["N", 0.4972, 0.3349, 0.5849], ["N", 0.6649, 0.6634, 0.5849], ["N", 0.8309, 0.9961, 0.5835], ["N", 0.6639, 0.1689, 0.5825], ["N", 0.8308, 0.4984, 0.5848], ["N", 0.0001, 0.8324, 0.5873], ["N", 0.9974, 0.3317, 0.5843], ["Ga", 0.1662, 0.6665, 0.5439], ["Ga", 0.3308, 0.9999, 0.5428], ["Ga", 0.1661, 0.1667, 0.5433], ["Ga", 0.3333, 0.5002, 0.5434], ["Ga", 0.4997, 0.831, 0.5428], ["Ga", 0.4995, 0.334, 0.5433], ["Ga", 0.6667, 0.6655, 0.5434], ["Ga", 0.8336, 0.999, 0.5427], ["Ga", 0.6676, 0.1687, 0.5414], ["Ga", 0.8334, 0.5004, 0.5434], ["Ga", 0.9998, 0.8331, 0.5445], ["Ga", 0.0006, 0.3341, 0.543], ["N", 0.0, 0.5, 0.5293], ["N", 0.1667, 0.8333, 0.5293], ["N", 0.0, 0.0, 0.5293], ["N", 0.1667, 0.3333, 0.5293], ["N", 0.3333, 0.6667, 0.5293], ["N", 0.3333, 0.1667, 0.5293], ["N", 0.5, 0.5, 0.5293], ["N", 0.6667, 0.8333, 0.5293], ["N", 0.5, 0.0, 0.5293], ["N", 0.6667, 0.3333, 0.5293], ["N", 0.8333, 0.6667, 0.5293], ["N", 0.8333, 0.1667, 0.5293], ["Ga", 0.0, 0.5, 0.4876], ["Ga", 0.1667, 0.8333, 0.4876], ["Ga", 0.0, 0.0, 0.4876], ["Ga", 0.1667, 0.3333, 0.4876], ["Ga", 0.3333, 0.6667, 0.4876], ["Ga", 0.3333, 0.1667, 0.4876], ["Ga", 0.5, 0.5, 0.4876], ["Ga", 0.6667, 0.8333, 0.4876], ["Ga", 0.5, 0.0, 0.4876], ["Ga", 0.6667, 0.3333, 0.4876], ["Ga", 0.8333, 0.6667, 0.4876], ["Ga", 0.8333, 0.1667, 0.4876], ["N", 0.1667, 0.6667, 0.4739], ["N", 0.3333, 1.0, 0.4739], ["N", 0.1667, 0.1667, 0.4739], ["N", 0.3333, 0.5, 0.4739], ["N", 0.5, 0.8333, 0.4739], ["N", 0.5, 0.3333, 0.4739], ["N", 0.6667, 0.6667, 0.4739], ["N", 0.8333, 1.0, 0.4739], ["N", 0.6667, 0.1667, 0.4739], ["N", 0.8333, 0.5, 0.4739], ["N", 0.0, 0.8333, 0.4739], ["N", 1.0, 0.3333, 0.4739], ["Ga", 0.1667, 0.6667, 0.4322], ["Ga", 0.3333, 1.0, 0.4322], ["Ga", 0.1667, 0.1667, 0.4322], ["Ga", 0.3333, 0.5, 0.4322], ["Ga", 0.5, 0.8333, 0.4322], ["Ga", 0.5, 0.3333, 0.4322], ["Ga", 0.6667, 0.6667, 0.4322], ["Ga", 0.8333, 1.0, 0.4322], ["Ga", 0.6667, 0.1667, 0.4322], ["Ga", 0.8333, 0.5, 0.4322], ["Ga", 0.0, 0.8333, 0.4322], ["Ga", 1.0, 0.3333, 0.4322], ["N", 0.0, 0.5, 0.4185], ["N", 0.1667, 0.8333, 0.4185], ["N", 0.0, 0.0, 0.4185], ["N", 0.1667, 0.3333, 0.4185], ["N", 0.3333, 0.6667, 0.4185], ["N", 0.3333, 0.1667, 0.4185], ["N", 0.5, 0.5, 0.4185], ["N", 0.6667, 0.8333, 0.4185], ["N", 0.5, 0.0, 0.4185], ["N", 0.6667, 0.3333, 0.4185], ["N", 0.8333, 0.6667, 0.4185], ["N", 0.8333, 0.1667, 0.4185], ["Ga", 0.0, 0.5, 0.3768], ["Ga", 0.1667, 0.8333, 0.3768], ["Ga", 0.0, 0.0, 0.3768], ["Ga", 0.1667, 0.3333, 0.3768], ["Ga", 0.3333, 0.6667, 0.3768], ["Ga", 0.3333, 0.1667, 0.3768], ["Ga", 0.5, 0.5, 0.3768], ["Ga", 0.6667, 0.8333, 0.3768], ["Ga", 0.5, 0.0, 0.3768], ["Ga", 0.6667, 0.3333, 0.3768], ["Ga", 0.8333, 0.6667, 0.3768], ["Ga", 0.8333, 0.1667, 0.3768], ["N", 0.1667, 0.6667, 0.3632], ["N", 0.3333, 1.0, 0.3632], ["N", 0.1667, 0.1667, 0.3632], ["N", 0.3333, 0.5, 0.3632], ["N", 0.5, 0.8333, 0.3632], ["N", 0.5, 0.3333, 0.3632], ["N", 0.6667, 0.6667, 0.3632], ["N", 0.8333, 1.0, 0.3632], ["N", 0.6667, 0.1667, 0.3632], ["N", 0.8333, 0.5, 0.3632], ["N", 0.0, 0.8333, 0.3632], ["N", 1.0, 0.3333, 0.3632], ["H", 0.3333, 1.0, 0.3414], ["H", 0.1667, 0.1667, 0.3414], ["H", 0.3333, 0.5, 0.3414], ["H", 0.5, 0.8333, 0.3414], ["H", 0.6667, 0.6667, 0.3414], ["H", 0.6667, 0.1667, 0.3414], ["H", 0.8333, 0.5, 0.3414], ["H", 0.0, 0.8333, 0.3414], ["H", 1.0, 0.3333, 0.3414], ["Ga", 0.9972, 0.4942, 0.0009], ["Ga", 0.1753, 0.8429, 0.9995], ["Ga", 0.0009, 0.9983, 0.9991], ["Ga", 0.1671, 0.3344, 0.0003], ["Ga", 0.3319, 0.6679, 0.9986], ["Ga", 0.3392, 0.1703, 0.9995], ["Ga", 0.4977, 0.5019, 0.9999], ["Ga", 0.6694, 0.8331, 0.9993], ["Ga", 0.5043, 0.0019, 0.9996], ["Ga", 0.6695, 0.3372, 0.001], ["Ga", 0.8385, 0.6679, 0.0004], ["Ga", 0.8339, 0.1631, 0.0014], ["N", 0.1655, 0.6685, 0.0126], ["N", 0.3411, 0.0059, 0.0138], ["N", 0.1695, 0.1677, 0.0128], ["N", 0.3319, 0.5019, 0.0136], ["N", 0.5014, 0.8331, 0.0127], ["N", 0.5007, 0.3372, 0.014], ["N", 0.6683, 0.6663, 0.0129], ["N", 0.835, 0.997, 0.0141], ["N", 0.6689, 0.1685, 0.0136], ["N", 0.8359, 0.5019, 0.0146], ["N", 0.0056, 0.8359, 0.0136], ["N", 0.0006, 0.33, 0.0144], ["Ga", 0.1666, 0.6672, 0.0547], ["Ga", 0.3345, 0.0011, 0.0553], ["Ga", 0.167, 0.1667, 0.0548], ["Ga", 0.3331, 0.5004, 0.0552], ["Ga", 0.5001, 0.8331, 0.0547], ["Ga", 0.4996, 0.3338, 0.0553], ["Ga", 0.6668, 0.6666, 0.0549], ["Ga", 0.8338, 0.9992, 0.0554], ["Ga", 0.6666, 0.1668, 0.0553], ["Ga", 0.8337, 0.5005, 0.0557], ["Ga", 0.0011, 0.834, 0.0551], ["Ga", 0.0003, 0.3329, 0.0557], ["N", 0.0, 0.5, 0.069], ["N", 0.1667, 0.8333, 0.069], ["N", 0.0, 0.0, 0.069], ["N", 0.1667, 0.3333, 0.069], ["N", 0.3333, 0.6667, 0.069], ["N", 0.3333, 0.1667, 0.069], ["N", 0.5, 0.5, 0.069], ["N", 0.6667, 0.8333, 0.069], ["N", 0.5, 0.0, 0.069], ["N", 0.6667, 0.3333, 0.069], ["N", 0.8333, 0.6667, 0.069], ["N", 0.8333, 0.1667, 0.069], ["Ga", 0.0, 0.5, 0.1108], ["Ga", 0.1667, 0.8333, 0.1108], ["Ga", 0.0, 0.0, 0.1108], ["Ga", 0.1667, 0.3333, 0.1108], ["Ga", 0.3333, 0.6667, 0.1108], ["Ga", 0.3333, 0.1667, 0.1108], ["Ga", 0.5, 0.5, 0.1108], ["Ga", 0.6667, 0.8333, 0.1108], ["Ga", 0.5, 0.0, 0.1108], ["Ga", 0.6667, 0.3333, 0.1108], ["Ga", 0.8333, 0.6667, 0.1108], ["Ga", 0.8333, 0.1667, 0.1108], ["N", 0.1667, 0.6667, 0.1244], ["N", 0.3333, 1.0, 0.1244], ["N", 0.1667, 0.1667, 0.1244], ["N", 0.3333, 0.5, 0.1244], ["N", 0.5, 0.8333, 0.1244], ["N", 0.5, 0.3333, 0.1244], ["N", 0.6667, 0.6667, 0.1244], ["N", 0.8333, 1.0, 0.1244], ["N", 0.6667, 0.1667, 0.1244], ["N", 0.8333, 0.5, 0.1244], ["N", 0.0, 0.8333, 0.1244], ["N", 1.0, 0.3333, 0.1244], ["Ga", 0.1667, 0.6667, 0.1662], ["Ga", 0.3333, 1.0, 0.1662], ["Ga", 0.1667, 0.1667, 0.1662], ["Ga", 0.3333, 0.5, 0.1662], ["Ga", 0.5, 0.8333, 0.1662], ["Ga", 0.5, 0.3333, 0.1662], ["Ga", 0.6667, 0.6667, 0.1662], ["Ga", 0.8333, 1.0, 0.1662], ["Ga", 0.6667, 0.1667, 0.1662], ["Ga", 0.8333, 0.5, 0.1662], ["Ga", 0.0, 0.8333, 0.1662], ["Ga", 1.0, 0.3333, 0.1662], ["N", 0.0, 0.5, 0.1798], ["N", 0.1667, 0.8333, 0.1798], ["N", 0.0, 0.0, 0.1798], ["N", 0.1667, 0.3333, 0.1798], ["N", 0.3333, 0.6667, 0.1798], ["N", 0.3333, 0.1667, 0.1798], ["N", 0.5, 0.5, 0.1798], ["N", 0.6667, 0.8333, 0.1798], ["N", 0.5, 0.0, 0.1798], ["N", 0.6667, 0.3333, 0.1798], ["N", 0.8333, 0.6667, 0.1798], ["N", 0.8333, 0.1667, 0.1798], ["Ga", 0.0, 0.5, 0.2215], ["Ga", 0.1667, 0.8333, 0.2215], ["Ga", 0.0, 0.0, 0.2215], ["Ga", 0.1667, 0.3333, 0.2215], ["Ga", 0.3333, 0.6667, 0.2215], ["Ga", 0.3333, 0.1667, 0.2215], ["Ga", 0.5, 0.5, 0.2215], ["Ga", 0.6667, 0.8333, 0.2215], ["Ga", 0.5, 0.0, 0.2215], ["Ga", 0.6667, 0.3333, 0.2215], ["Ga", 0.8333, 0.6667, 0.2215], ["Ga", 0.8333, 0.1667, 0.2215], ["N", 0.1667, 0.6667, 0.2352], ["N", 0.3333, 1.0, 0.2352], ["N", 0.1667, 0.1667, 0.2352], ["N", 0.3333, 0.5, 0.2352], ["N", 0.5, 0.8333, 0.2352], ["N", 0.5, 0.3333, 0.2352], ["N", 0.6667, 0.6667, 0.2352], ["N", 0.8333, 1.0, 0.2352], ["N", 0.6667, 0.1667, 0.2352], ["N", 0.8333, 0.5, 0.2352], ["N", 0.0, 0.8333, 0.2352], ["N", 1.0, 0.3333, 0.2352], ["H", 0.3333, 1.0, 0.257], ["H", 0.1667, 0.1667, 0.257], ["H", 0.3333, 0.5, 0.257], ["H", 0.5, 0.8333, 0.257], ["H", 0.6667, 0.6667, 0.257], ["H", 0.6667, 0.1667, 0.257], ["H", 0.8333, 0.5, 0.257], ["H", 0.0, 0.8333, 0.257], ["H", 1.0, 0.3333, 0.257], ["Zr", 0.7029, 0.8705, 0.8626], ["La", 0.4607, 0.3902, 0.7975], ["O", 0.8409, 0.8567, 0.6814], ["O", 0.8955, 0.5641, 0.6984], ["O", 0.1986, 0.143, 0.8586], ["O", 0.4208, 0.4077, 0.8506], ["O", 0.6951, 0.5213, 0.8074], ["O", 0.3438, 0.6877, 0.7684], ["O", 0.3581, 0.8648, 0.8188], ["O", 0.7788, 0.1245, 0.6321], ["Zr", 0.0773, 0.9472, 0.8763], ["Zr", 0.9635, 0.3046, 0.9346], ["O", 0.6673, 0.5605, 0.9127], ["O", 0.1468, 0.3971, 0.8628], ["O", 0.0688, 0.587, 0.7912], ["O", 0.2911, 0.4027, 0.7623], ["O", 0.9897, 0.3115, 0.7983], ["O", 0.8289, 0.1429, 0.9622], ["O", 0.6751, 0.8153, 0.6374], ["Zr", 0.491, 0.2344, 0.6683], ["O", 0.0632, 0.1457, 0.7365], ["La", 0.0596, 0.6681, 0.9351], ["O", 0.0413, 0.8793, 0.7305], ["O", 0.9178, 0.9656, 0.8608], ["O", 0.9024, 0.52, 0.8988], ["O", 0.5524, 0.2251, 0.7941], ["Zr", 0.6719, 0.998, 0.9343], ["O", 0.6199, 0.463, 0.6794], ["O", 0.726, 0.9443, 0.7318], ["Zr", 0.3673, 0.0012, 0.9308], ["Zr", 0.5355, 0.3756, 0.9372], ["O", 0.8033, 0.6308, 0.6394], ["O", 0.9713, 0.4864, 0.6378], ["O", 0.5034, 0.3975, 0.7391], ["O", 0.4088, 0.6154, 0.8986], ["O", 0.215, 0.8738, 0.9606], ["La", 0.1502, 0.9853, 0.6672], ["O", 0.1575, 0.3299, 0.9594], ["O", 0.7226, 0.881, 0.9065], ["O", 0.5742, 0.9639, 0.7849], ["Zr", 0.3162, 0.5166, 0.9331], ["O", 0.3263, 0.5436, 0.8142], ["O", 0.4853, 0.6538, 0.685], ["O", 0.486, 0.7644, 0.8505], ["O", 0.609, 0.9521, 0.6805], ["Zr", 0.1355, 0.7546, 0.8172], ["O", 0.3353, 0.1722, 0.6379], ["O", 0.0423, 0.0892, 0.7993], ["Zr", 0.7735, 0.5591, 0.8729], ["O", 0.2929, 0.1373, 0.7654], ["O", 0.7092, 0.8715, 0.8164], ["O", 0.6972, 0.0468, 0.8562], ["Zr", 0.3924, 0.8358, 0.6702], ["O", 0.9908, 0.0213, 0.6384], ["O", 0.6737, 0.2812, 0.6972], ["O", 0.2191, 0.0526, 0.9089], ["O", 0.1164, 0.4846, 0.9139], ["Zr", 0.7785, 0.7534, 0.9316], ["Zr", 0.3894, 0.2416, 0.8762], ["La", 0.8193, 0.4058, 0.801], ["O", 0.2344, 0.3897, 0.7012], ["O", 0.3157, 0.6525, 0.9596], ["La", 0.4589, 0.6204, 0.736], ["O", 0.7763, 0.1963, 0.9127], ["O", 0.3461, 0.3373, 0.9127], ["O", 0.2108, 0.8789, 0.7784], ["Zr", 0.6596, 0.6625, 0.6676], ["O", 0.8626, 0.3156, 0.8551], ["O", 0.6598, 0.3596, 0.9631], ["Zr", 0.437, 0.0351, 0.778], ["O", 0.4841, 0.5125, 0.6389], ["O", 0.422, 0.0311, 0.6722], ["O", 0.6489, 0.3137, 0.6369], ["O", 0.6826, 0.8395, 0.9596], ["O", 0.6334, 0.3596, 0.8666], ["O", 0.8839, 0.1696, 0.6887], ["Zr", 0.1592, 0.1573, 0.9372], ["Zr", 0.7023, 0.4625, 0.7228], ["O", 0.2743, 0.7469, 0.7016], ["Zr", 0.0212, 0.2852, 0.7191], ["La", 0.084, 0.6742, 0.7372], ["Zr", 0.6707, 0.0968, 0.714], ["O", 0.8299, 0.5103, 0.7551], ["O", 0.3307, 0.668, 0.6402], ["Zr", 0.0268, 0.4932, 0.8703], ["O", 0.201, 0.8475, 0.6403], ["O", 0.2571, 0.8324, 0.9049], ["Zr", 0.3669, 0.8715, 0.8663], ["O", 0.5169, 0.002, 0.9595], ["O", 0.9361, 0.5867, 0.8439], ["Zr", 0.1719, 0.4762, 0.7826], ["O", 0.8338, 0.2198, 0.7415], ["O", 0.444, 0.086, 0.8621], ["O", 0.014, 0.0024, 0.96], ["O", 0.7272, 0.6943, 0.8517], ["Zr", 0.4832, 0.7719, 0.8034], ["O", 0.504, 0.2088, 0.9117], ["O", 0.9857, 0.8064, 0.8064], ["O", 0.5072, 0.0565, 0.7381], ["Zr", 0.0829, 0.9697, 0.7745], ["Zr", 0.2934, 0.2559, 0.7328], ["Zr", 0.6606, 0.1847, 0.8773], ["Zr", 0.7685, 0.7276, 0.8056], ["Zr", 0.8439, 0.8532, 0.7247], ["O", 0.322, 0.1885, 0.695], ["Zr", 0.314, 0.4899, 0.6617], ["O", 0.1755, 0.3542, 0.6366], ["O", 0.9336, 0.7874, 0.9038], ["O", 0.1735, 0.8724, 0.8539], ["Zr", 0.8078, 0.0112, 0.6589], ["O", 0.8596, 0.6857, 0.9613], ["O", 0.5725, 0.6553, 0.7834], ["La", 0.0066, 0.1877, 0.842], ["O", 0.0282, 0.1846, 0.9132], ["O", 0.0944, 0.468, 0.741], ["O", 0.4726, 0.4984, 0.9601], ["O", 0.8574, 0.8628, 0.769], ["La", 0.8208, 0.0599, 0.7777], ["O", 0.9772, 0.4591, 0.9625], ["O", 0.2109, 0.6576, 0.8546], ["O", 0.6973, 0.6548, 0.7188], ["Zr", 0.82, 0.4735, 0.6604], ["O", 0.3501, 0.1803, 0.9594], ["O", 0.5235, 0.9777, 0.9032], ["Zr", 0.3458, 0.5412, 0.8584]]}, "definitions": "The barrier for holes is the channel's valence edge less the insulator's, and that for electrons is the insulator's conduction edge less the channel's. By our own rule, the glass's valence edge passes over one filled level for every 20 anions, which in oxides usually puts it 0.2 to 0.7 eV under the highest, and with nitrogen can put it further. Its conduction edge passes over up to as many empty levels that are spread over fewer than ten atoms.", "run_times": ["r²SCAN and HSE06 on the channel's crystal (4 atoms): 11 s on 16 vCPUs (Intel Xeon).", "melt, quench and vibrations of the glass with PET-MAD, 6 runs (87 atoms): 1,608 to 2,473 s each on 4 vCPUs (AMD EPYC).", "r²SCAN relaxation of the glass in the DFT code, 6 runs (87 atoms): 138 to 310 s each on 16 vCPUs (AMD EPYC, Intel Xeon).", "levels of the glass in the DFT code, once with HSE06 and twice with dielectric-dependent PBE0, 6 runs (87 atoms): 218 to 367 s each on 16 vCPUs (AMD EPYC, Intel Xeon).", "melt and quench of the insulator on the channel with PET-MAD, 10 runs (293 atoms): 1,177 to 1,541 s each on 16 vCPUs (AMD EPYC).", "r²SCAN relaxation of the stack in the DFT code, 10 runs (383 atoms): 497 to 1,915 s each on 16 vCPUs (Intel Xeon)."]}